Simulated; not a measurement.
{"formula": "NaAg2IrBr8", "space_group": "P-1", "property": "one free layer's structure and bands, and the energy to peel it off the crystal", "method": {"name": "r²SCAN+rVV10, with HSE06 for the gap that is marked so", "program": "dft", "known_error": "Layers with moments or a Hubbard U are all but untested against measurement, and in our tests of r²SCAN+rVV10 on others its exfoliation energies lay within the wide scatter of measurements for three crystals and 35% under the one measurement for a fourth, the gaps of 11 monolayers were on average a fifth narrower than tunnelling spectra give on a substrate (which itself narrows them), and the ionisation energies of three dichalcogenides were within 0.15 eV of the usual values on a substrate, so that with the narrow gaps their affinities came out 0.4 to 0.6 eV too large, while wide-gap BN's ionisation energy was 1.5 eV too small. Those tests were all without HSE06."}, "notes": ["The gap is called direct or indirect in the zone of the layer's magnetic cell.", "Here k is in the reciprocal vectors of the layer's cell.", "The layer's other figures leave out spin–orbit coupling.", "The free layer keeps the order of spins that it has within the crystal, and no other was tried.", "Without a Hubbard U, r²SCAN can turn an insulating oxide or halide with moments into a metal, so the real layer may have a much wider gap.", "The shortest contact between the crystal's layers is Br–Br.", "The layer was relaxed with about 14 Å of vacuum between its images, keeping its symmetry, and wasn't tested for distortions or unstable vibrations. Its cell is converged to about 0.3% by its stress, with any steps made between relaxations in fixed cells.", "The space group and the ground state are the bulk crystal's, as are the sizes of the errors in the later notes, though their warnings about the method hold for the layer too.", "The remaining notes are on the crystal's structure and ground state.", "Without a U, r²SCAN+rVV10 can turn an insulating oxide or halide with moments into a metal.", "r²SCAN+rVV10 can give a metal moments that are too large, or that the real one lacks, and can choose the wrong order."], "caution": "Some of these results are doubtful; see the notes after them.", "values": {"exfoliation_energy_meV_per_Å2": 15.1, "exfoliation_energy_meV_per_atom": 68, "layer_band_gap_eV": 0.27, "layer_gap_is_direct": null, "layer_least_direct_gap_eV": 0.34, "layer_least_direct_gap_at": "k = (0, 0.5)", "layer_band_gap_hse06_eV": 0.98, "layer_band_gap_with_spin_orbit_eV": 0.21, "layer_ionisation_energy_eV": 6.62, "layer_electron_affinity_eV": 6.35, "layer_magnetic_order": "antiferromagnetic", "layer_thickness_between_outermost_nuclei_Å": 3.29, "layer_strain_when_freed_percent": {"least": -0.9, "greatest": 0.0}, "layer_spacing_in_the_crystal_Å": 5.91, "shortest_contact_between_layers_Å": 3.52}, "structure": {"free_layer": {"layer_group_in_its_standard_setting": "p-1", "cell": {"a": 8.062, "b": 13.337, "gamma": 92.54}, "columns": ["element", "x", "y", "height_Å", "moment_within_its_sphere_μB"], "atoms": [["Na", 0.0, 0.0, 0.0, 0.0], ["Na", 0.0, 0.5, 0.0, 0.0], ["Ag", 0.7562, 0.243, -0.027, 0.24], ["Ag", 0.7562, 0.743, -0.027, -0.24], ["Ag", 0.2438, 0.257, 0.027, 0.24], ["Ag", 0.2438, 0.757, 0.027, -0.24], ["Ir", 0.5, 0.0, 0.0, 0.0], ["Ir", 0.5, 0.5, 0.0, 0.0], ["Br", 0.972, 0.3219, -1.643, 0.14], ["Br", 0.972, 0.8219, -1.643, -0.14], ["Br", 0.7185, 0.0748, -1.523, 0.06], ["Br", 0.7185, 0.5748, -1.523, -0.06], ["Br", 0.4688, 0.3506, -1.471, 0.09], ["Br", 0.4688, 0.8506, -1.471, -0.09], ["Br", 0.2905, 0.0852, -1.352, 0.08], ["Br", 0.2905, 0.5852, -1.352, -0.08], ["Br", 0.7095, 0.4148, 1.352, 0.08], ["Br", 0.7095, 0.9148, 1.352, -0.08], ["Br", 0.5312, 0.1494, 1.471, 0.09], ["Br", 0.5312, 0.6494, 1.471, -0.09], ["Br", 0.2815, 0.4252, 1.523, 0.06], ["Br", 0.2815, 0.9252, 1.523, -0.06], ["Br", 0.028, 0.1781, 1.643, 0.14], ["Br", 0.028, 0.6781, 1.643, -0.14]], "relaxed_in": "r²SCAN+rVV10"}, "bulk_crystal": {"cell": {"a": 6.256, "b": 6.681, "c": 8.114, "alpha": 92.1, "beta": 93.7, "gamma": 108.46}, "sites": [["Na", "1a", 0, 0, 0], ["Ag", "2i", 0.0017, 0.5131, 0.2426], ["Ir", "1b", 0, 0, 0.5], ["Br", "2i", 0.2337, 0.2367, 0.3052], ["Br", "2i", 0.2426, 0.7709, 0.4875], ["Br", "2i", 0.252, 0.2249, 0.7342], ["Br", "2i", 0.2773, 0.7248, 0.9855]], "relaxed_in": "r²SCAN+rVV10", "starting_structure": "a calculated one from the Alexandria database"}}, "ground_state": {"method": "r²SCAN+rVV10", "program": "dft", "energy_above_hull_meV_per_atom": 13, "magnetic_order": "antiferromagnetic"}, "notes_on_the_results": {"notes": ["The layer's gap comes out indirect, with its valence top at k = (0, 0.5) and its conduction bottom at a point near k = (0.4, 0.33), but by under 0.1 eV, too little for the method to settle.", "In HSE06, by the DFT code, at the same positions and without spin–orbit coupling, the layer's gap is 0.98 eV. The crystal's gap in HSE06 is 0.72 eV.", "In the DFT code's r²SCAN+rVV10, the layer's gap is 0.21 eV with spin–orbit coupling and 0.27 eV without. The gaps alone don't show whether it has inverted the bands. The run with the coupling was started with the spins along the layer's normal.", "The cell given is the layer's magnetic one, with 2 times the area of its chemical cell.", "The remaining notes are on the crystal's structure and ground state.", "Spin–orbit coupling takes the ground state's density of states at the Fermi level from 0.23 to 0.36 per eV per atom."]}, "run_times": {"this_property": ["r²SCAN+rVV10 single point, 12 runs (24 atoms, spin-polarised): from 17 s (12 k-points, cell with vacuum) to 7.3 min (385 k-points) on 16 vCPUs, summing to 53 min.", "r²SCAN+rVV10 relaxation in a fixed cell, 5 runs (24 atoms, 35 k-points, spin-polarised, cell with vacuum): from 73 s (5 steps) to 3.5 min (7 steps) on 16 vCPUs, summing to 11 min.", "r²SCAN+rVV10 single point with band energies, 7 runs (24 atoms, spin-polarised, cell with vacuum): from 23 s (8 k-points, bands at 11 k-points) to 4.8 min (12 k-points, bands at 63 k-points) on 16 vCPUs, summing to 18 min.", "HSE06 single point with band energies, 3 runs (24 atoms, spin-polarised): from 57 s (18 k-points, bands at 3 k-points) to 73 s (4 k-points, bands at 3 k-points, cell with vacuum) on 32 vCPUs (AMD EPYC), summing to 3.3 min.", "PBEsol+U single point, 2 runs (24 atoms, spin-polarised): 14 s (4 k-points) and 20 s (2 k-points, cell with vacuum) on 4 vCPUs (Intel Xeon).", "HSE06 single point, 2 runs (24 atoms, spin-polarised): 76 s (18 k-points) and 96 s (4 k-points, cell with vacuum) on 32 vCPUs (AMD EPYC).", "r²SCAN+rVV10+SOC single point with band energies, 2 runs (24 atoms, 8 k-points, cell with vacuum): 65 s (with a search for the band edges over many further k-points) and 99 s (bands at 11 k-points) on 16 vCPUs (AMD EPYC).", "Together these used 26 vCPU-hours."]}}